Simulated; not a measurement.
{"formula": "NH4F", "space_group": "P-43m", "property": "relaxed structure and formation energy", "method": {"name": "r²SCAN+rVV10", "program": "dft", "known_error": "On molecular and organic crystals with hydrogen in our tests, none with a Hubbard U, it put 14 formation energies 0.1 eV per atom below their measured enthalpies, and made volumes 5% too small, on average. Its competing phases and elements may have used any of our builds. Put on one zero, their energies agreed within 0.13 meV per atom in nine of ten, but about one magnetic run in fifty ended in another state."}, "notes": ["A learned potential took the relaxation's first steps, and DFT finished it. No distortion of lower symmetry was looked for, except any that an order of spins or orbitals brings, so the crystal may be unstable against one.", "The hull is built from a list of measured and predicted phases of these elements, in the same method. Most of those were relaxed by a learned potential and then loosely by DFT, which in a few left the potential's cell as it was.", "The formation energy leaves out zero-point energy, which matters with so much hydrogen, and in our tests those of compounds rich in N–H bonds lay 0.06 to 0.19 eV per atom below their measured enthalpies.", "The cohesive energy is relative to free atoms, and not to free molecules.", "The formation energy is relative to N₂ molecules, H₂ molecules and F₂ molecules.", "In a crystal of molecules, the gap in r²SCAN+rVV10 was typically 35 to 45% narrower than by G₀W₀ in our tests."], "values": {"formation_energy_eV_per_atom": -0.962, "energy_above_hull_meV_per_atom": 0, "cohesive_energy_eV_per_atom": 3.47, "band_gap_eV": 7.45, "gap_is_direct": true, "least_direct_gap_eV": 7.45, "density_g_per_cm3": 1.81, "volume_Å3_per_atom": 5.67, "magnetic_order": "none", "dimensions_of_bonding": 0, "is_polar": false, "nearest_neighbours_Å": {"N–H": 1.04, "H–F": 1.77}, "neighbours": {"N": "4 H at 1.04 Å", "H": "1 N at 1.04 Å, facing 1 F at 1.77 Å (N–H···F 180°)", "F": "4 H at 1.77 Å"}, "lowest_mixture_of_other_formulas": [{"formula": "NH4F·NH3", "space_group": "Pca2_1", "share_of_atoms": 0.556, "formation_energy_eV_per_atom": -0.725, "structure_is_from": "the Materials Project"}, {"formula": "NH4HF2", "space_group": "Pmna", "share_of_atoms": 0.444, "formation_energy_eV_per_atom": -1.183, "structure_is_from": "the Materials Project"}], "energy_above_that_mixture_meV_per_atom": -34}, "measured": ["Measured on NH4F (wurtzite (B4), P63mc): density 1.0092 g/cm³.", "Measured on NH4F (solid, P63mc): density 1.015 g/cm³ (298 K).", "Measured on NH4F (solid, P63mc): density 1.009 g/cm³ (298 K).", "Measured on NH4F (solid, P63mc): formation enthalpy -463.96 kJ/mol (298 K).", "Measured on NH4F (solid, P63mc): formation enthalpy -0.80144 eV/atom (298 K).", "Measured on H4NF (P63mc): volume 10.17 Å³/atom (diffraction)."], "structure": {"cell": {"a": 3.241}, "sites": [["N", "1a", 0, 0, 0], ["H", "4e", 0.1847, 0.1847, 0.1847], ["F", "1b", 0.5, 0.5, 0.5]], "relaxed_in": "r²SCAN+rVV10", "before_relaxation": {"source": "a calculated one from the Materials Cloud three-dimensional crystals database, as copied in the data set Massive Atomic Diversity", "space_group": "P-43m", "cell": {"a": 3.238}, "sites": [["N", "1a", 0, 0, 0], ["H", "4e", 0.1876, 0.1876, 0.1876], ["F", "1b", 0.5, 0.5, 0.5]]}}, "notes_on_the_results": {"notes": ["The strongest bonds, judged by their lengths, form separate NH₄ groups and single F atoms, and the shortest contact between those is H–F at 1.77 Å. Between atoms other than H it is N–F at 2.81 Å.", "Another structure of this formula, one from the Materials Project in space group R3c, lies 6 meV per atom above the crystal.", "Another structure of this formula, a measured one (COD 2107259) in space group P6_3mc, lies 11 meV per atom above the crystal.", "The relaxed crystal is itself among the listed phases, one from our own calculations.", "No moments survive from a start with parallel spins.", "The band gap is direct, at Γ."]}, "run_times": {"relaxation_and_ground_state": ["r²SCAN+rVV10 single point (6 atoms, 256 k-points, spin-polarised): 5 s on 4 vCPUs (AMD EPYC).", "r²SCAN+rVV10 relaxation, 2 runs (6 atoms): 5 s (1,024 k-points, 2 steps) and 7 s (256 k-points, 7 steps) on 4 vCPUs (AMD EPYC).", "r²SCAN+rVV10 single point with band energies, 2 runs (6 atoms, 256 k-points): 5 s (bands at 78 k-points) and 5 s (bands at 2 k-points) on 4 vCPUs (AMD EPYC).", "Together these used 1.8 vCPU-minutes."]}}